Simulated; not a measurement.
{"formula": "YRu2RhGa4", "space_group": "R-3m", "property": "electric field gradients and quadrupole couplings", "method": {"name": "r²SCAN", "program": "dft", "known_error": "In our tests on 74 crystals, 83 quadrupole couplings of various elements lay typically 10% from the measured ones, and within 25% four times in five, though small ones can be far off."}, "notes": ["The gradients are for atoms at rest. Vzz is the tensor's principal value of largest size. A coupling is the size of eQVzz/h, for the isotope's tabulated quadrupole moment Q (Stone, IAEA, INDC(NDS)-0833, 2021). A site's number counts its element's sites in the structure's order."], "caution": "Some of these results are doubtful; see the notes after them.", "values": {"sites": {"Y": {"Vzz_1e21_V_per_m2": -1.24, "asymmetry": 0.0}, "Ru": {"Vzz_1e21_V_per_m2": null}, "Rh": {"Vzz_1e21_V_per_m2": -1.99, "asymmetry": 0.0}, "Ga1": {"Vzz_1e21_V_per_m2": 3.67, "asymmetry": 0.0, "Vzz_axis": "along c (towards a neighbouring Ru)", "isotope": "69Ga", "quadrupole_coupling_size_MHz": 15.2, "highest_NQR_line_MHz": 7.6}, "Ga2": {"Vzz_1e21_V_per_m2": 4.99, "asymmetry": 0.0, "Vzz_axis": "along c (towards a neighbouring Rh)", "isotope": "69Ga", "quadrupole_coupling_size_MHz": 20.6, "highest_NQR_line_MHz": 10.3}}}, "structure": {"cell": {"a": 4.208, "c": 25.311}, "sites": [["Y", "3a", 0, 0, 0], ["Ru", "6c", 0, 0, 0.2385], ["Rh", "3b", 0, 0, 0.5], ["Ga", "6c", 0, 0, 0.1315], ["Ga", "6c", 0, 0, 0.401]], "relaxed_in": "r²SCAN", "starting_structure": "a calculated one from the Alexandria database"}, "ground_state": {"method": "r²SCAN", "program": "dft", "energy_above_hull_meV_per_atom": 75, "magnetic_order": "none"}, "notes_on_the_results": {"notes": ["In 10²¹ V/m², Vzz comes out as +0.33 (asymmetry 0.00) at Ru. That isn't given as a value, since it changes much with the k-points.", "By Löwdin's projections, Ga1's p orbital along the axis of Vzz holds 0.68 electrons, and the two across it 0.73 each on average; Ga2's p orbital along the axis of Vzz holds 0.72 electrons, and the two across it 0.76 each on average. These counts move charge from anions to cations, so they compare only between sites with like neighbours, and to about 0.03 electron. In our tests an imbalance of under 0.2 electron followed the gradient poorly.", "At Y and Rh, a coarser mesh of k-points may change the gradient by up to a quarter, or by 0.04 × 10²¹ V/m² where it is small."]}, "run_times": {"this_property": ["r²SCAN single point with electric field gradients (8 atoms, 3,200 k-points): 18 s on 16 vCPUs (AMD EPYC).", "r²SCAN single point with electric field gradients (8 atoms, 1,350 k-points): 22 s on 4 vCPUs (AMD EPYC).", "r²SCAN single point (8 atoms, 722 k-points): 24 s on 4 vCPUs (AMD EPYC).", "Together these used 7.9 vCPU-minutes."]}}